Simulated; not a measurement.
{"formula": "Ce3Au2Sb3", "space_group": "P6_3/mmc", "property": "a calculation that gave no result", "of": {"calculation": "small strains"}, "method": {"name": "small strains, for the crystal as relaxed in r²SCAN+rVV10", "program": "The DFT code for the ground state"}, "notes": ["The remaining notes are on the crystal's structure and ground state.", "r²SCAN leaves the 4f electron of trivalent Ce at the Fermi level, which can make an insulator a metal. A partly filled 4f shell has several states in r²SCAN, and a calculation can end in one that is up to 0.1 eV per atom above the lowest.", "r²SCAN+rVV10 can give a metal moments that are too large, or that the real one lacks, and can choose the wrong order."], "caution": "The crystal's structure or ground state is in some doubt; see the notes after the results.", "structure": {"cell": {"a": 4.618, "c": 24.166}, "sites": [["Ce", "2c", "1/3", "2/3", 0.25], ["Ce", "4f", "1/3", "2/3", 0.0759], ["Au", "4e", 0, 0, 0.1884], ["Sb", "2a", 0, 0, 0], ["Sb", "4f", "1/3", "2/3", 0.6535]], "relaxed_in": "r²SCAN+rVV10", "starting_structure": "a calculated one from the Materials Project"}, "ground_state": {"method": "r²SCAN+rVV10", "program": "dft", "energy_above_hull_meV_per_atom": 6, "magnetic_order": "antiferromagnetic", "kind_of_order_is_decided_in_this_method": false}, "notes_on_the_results": {"notes": ["A strained cell's electrons did not reach self-consistency.", "The remaining notes are on the crystal's structure and ground state.", "The magnetic order is undecided, since the lowest states are too close to rank with confidence.", "An earlier run with moments ended about 43 meV per atom below the ground state that is given, in a state of the electrons that the final runs didn't find again. So the crystal's energy is probably too high by about that, and the differences between its magnetic orders are in doubt.", "The ground state leaves out spin–orbit coupling, which would change its few states at the Fermi level.", "A further run with spin–orbit coupling ended with markedly other moments than the ground state's, which may or may not be the coupling's doing."]}, "run_times": {"this_calculation": ["r²SCAN+rVV10 relaxation in a fixed cell for the elastic constants (32 atoms, 120 k-points, spin-polarised, 6 steps): 68 min on 16 vCPUs (AMD EPYC).", "r²SCAN+rVV10 relaxation in a fixed cell for the elastic constants, with its SCF unconverged, 4 runs (32 atoms, 120 k-points, spin-polarised): 38 to 57 min each on 16 vCPUs (AMD EPYC), summing to 3.2 h.", "Together these used 69 vCPU-hours."]}}